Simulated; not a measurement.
{"formula": "CrV3O10", "space_group": "P-4m2", "property": "magnetic ordering temperature, exchange couplings and magnons", "method": {"name": "r²SCAN linear response, with a classical Monte Carlo", "program": "The DFT code and UppASD 6.0.2"}, "notes": ["The spins are turned slightly, with all the electrons free to relax, and the energy is mapped on E = −Σ J e·e over pairs of unit vectors, so a positive J favours parallel spins.", "The response leaves out the U with which the crystal was relaxed.", "The Curie–Weiss temperature is much rougher than an ordering temperature, and can have the wrong sign where couplings compete.", "A coupling's neighbours are the number of such pairs that an atom of its first site has, on average.", "An element's sites are numbered as they come in the structure.", "The remaining notes are on the crystal's structure and ground state.", "r²SCAN+U+rVV10 can choose the wrong magnetic order, or give one to a crystal that really has none."], "caution": "Some of these results are doubtful; see the notes after them.", "structure": {"cell": {"a": 6.481, "c": 4.084}, "sites": [["Cr", "1a", 0, 0, 0], ["V", "1b", 0.5, 0.5, 0], ["V", "2g", 0, 0.5, 0.1415], ["O", "2g", 0, 0.5, 0.7526], ["O", "4j", 0.2114, 0, 0.7663], ["O", "4k", 0.2821, 0.5, 0.2365]], "relaxed_in": "r²SCAN+U+rVV10 (U = 1 eV on Cr and 1 eV on V)", "starting_structure": "a calculated one from the Alexandria database"}, "values": {"curie_temperature_K": 121, "mean_field_temperature_K": 204, "curie_weiss_temperature_K": 204, "model_keeps_the_order": true, "magnon_bandwidth_meV": 239, "spin_wave_stiffness_meV_Å2": 349, "exchange_stiffness_pJ_per_m": 0.82, "mean_spins_with_what_they_induce_μB": {"Cr": 1.0}, "chief_couplings": [{"pair": "Cr–Cr", "distance_Å": 4.08, "neighbours": 2, "J_meV": 3.0}, {"pair": "Cr–Cr", "distance_Å": 6.48, "neighbours": 4, "J_meV": 13.8}, {"pair": "Cr–Cr", "distance_Å": 9.17, "neighbours": 4, "J_meV": -1.0}, {"pair": "Cr–Cr", "distance_Å": 12.96, "neighbours": 4, "J_meV": -0.8}]}, "ground_state": {"method": "r²SCAN+U+rVV10", "program": "dft", "energy_above_hull_meV_per_atom": 84, "magnetic_order": "ferromagnetic"}, "notes_on_the_results": {"notes": ["An oxide or a halide without a gap is often a false metal, whose couplings can be far from the real crystal's.", "In this calculation it is a metal. The moments on V1 (0.10 μB) and V2 (0.24 μB) count as induced, and not as spins. Induced moments are by Hirshfeld's partitioning.", "All of one atom's couplings add up to: Cr +52.7 meV. The model fades them out between 12 and 24 Å, and each sum is of the faded ones, though the chief couplings are given whole.", "In the model this order is stable against every small turn, so no spiral, canting or other order lies lower.", "Moments this small change their size as they turn, which the model leaves out, so the temperatures may be wrong by a factor of two or more.", "The magnons are from linear spin-wave theory without anisotropy. Their stiffness is the geometric mean of three principal values that run from 99 to 660 meV Å². The higher magnons would be broadened by the electrons' spin flips. The model holds these small moments at a fixed size, so its magnons may be far off.", "The response is on a k-mesh of 512 points, with a smearing of 0.1 eV.", "A metal's distant couplings converge slowly. In our test on 142 metals of up to 16 atoms, by the force theorem, a k-mesh 1.5 times as fine, with the couplings faded out by 36 Å, changed the mean-field temperature by a median 1%. It changed those stiffnesses and magnon speeds that we would give as values by a median 3%, and one in ten by over 14%, and it reversed the order's stability against small turns in 9 of the metals.", "The remaining notes are on the crystal's structure and ground state.", "Another structure of this formula, one from the Materials Project in space group I-42m, lies 13 meV per atom below the crystal.", "The Cr ions lie on a symmetry axis and, by a rough count from the net moment, may have their d level partly filled. Uniform strains that split it led to no clearly lower state, but no run started from a Jahn–Teller distortion that alternates from ion to ion. So r²SCAN+U+rVV10 could have missed a gap that needs such a distortion, or an order of the orbitals or charges.", "The ground state's Fermi level lies about 0.6 eV above a gap of about 0.7 eV, with 1 electron between them for every 14 atoms.", "The crystal comes out as a metal with its U, which suits insulators: a U favours moments, and an order of charges or orbitals that would open a gap can be missed."]}, "run_times": {"this_property": ["r²SCAN single point (14 atoms, 90 k-points, spin-polarised, light settings): 24 s on 4 vCPUs (AMD EPYC).", "r²SCAN single point with exchange couplings (14 atoms, 512 k-points, spin-polarised): 11 min on 8 vCPUs (Intel Xeon).", "UppASD, classical Heisenberg Monte Carlo temperature scan with the model's ground state and spin waves (1 spin and 171 couplings per cell, supercells of some thousands of spins): 2.2 min on 2 vCPUs (AMD EPYC).", "Together these used 92 vCPU-minutes."]}}